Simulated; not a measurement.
{"formula": "ScHfTaO6", "space_group": "P4_2nm", "property": "lattice thermal conductivity", "of": {"temperature_K": 300}, "method": {"name": "the phonons' Boltzmann equation with three-phonon, four-phonon and isotope scattering, and wave-like tunnelling between branches, on forces from r²SCAN", "program": "The DFT code, phono3py 4.13 and FourPhonon 1.3, with our own scripts for the force constants", "known_error": "In our test of r²SCAN near 300 K on 44 crystals that are bonded in three dimensions, it lay typically 13% above single crystals' measured values and 50% above polycrystals', and one in ten was off by a factor of 2."}, "notes": ["The conductivity is a mean over directions, for the perfect lattice as it is at 0 K, whether or not that survives to this temperature.", "The force constants were fitted to the forces in 78 randomly displaced supercells, with Born charges found by perturbation theory with r²SCAN.", "The strongest bonds set the cubic forces' share, which says little of a loosely held atom.", "The carriers' medians are weighted by the heat that each mode carries, and that of the free path needn't be the product of the other two. These medians follow whichever modes still carry the heat, so more scattering can raise them.", "Branches are counted from the lowest at each wavevector.", "The phonons' mesh has 405 wavevectors, and a listed mode's share of the heat is that of all its equivalent wavevectors together. The modes nearest Γ also stand for the longer waves that the mesh misses, so their shares, and those of the lowest frequencies, depend on the mesh.", "Tunnelling between branches is in the conductivity, and is left out of the shares of the heat and of the medians.", "The crystal is taken as perfectly ordered, and any mixing of its elements on one kind of site, as in a solid solution, would usually lower the conductivity, and greatly if their masses differ widely.", "Wavevectors q are in the reciprocal axes of the conventional cell.", "The values leave out spin–orbit coupling.", "The remaining notes are on the crystal's structure and ground state.", "In a wide-gap oxide of Ti, V, Nb, Ta, Mo or W, the gap in r²SCAN is typically 0 to 15% below the measured edge of absorption, by our tests."], "values": {"conductivity_W_per_m_K": 10, "conductivity_by_axis_W_per_m_K": {"a": 10, "b": 10, "c": 10}, "isotopically_pure_conductivity_W_per_m_K": 10, "conductivity_in_100_nm_grains_W_per_m_K": 6.2, "conductivity_by_axis_within_one_100_nm_grain_W_per_m_K": {"a": 6.3, "b": 6.3, "c": 6.0}, "frequency_below_which_heat_is_carried_in_100_nm_grains_cm-1": {"50%": 92, "90%": 253}, "percent_of_heat_by_the_lowest_three_branches_in_100_nm_grains": 43, "lattice_thermal_diffusivity_mm2_per_s": 3.8, "isochoric_heat_capacity_MJ_per_m3_K": 2.61, "heat_carriers": {"median_free_path_nm": 44, "median_speed_km_per_s": 3.1, "median_lifetime_ps": 12, "percent_of_heat_capacity_that_carries_half_the_heat": 0.88}, "frequency_below_which_heat_is_carried_cm-1": {"50%": 69, "90%": 192}, "percent_of_heat_by_frequency_cm-1": {"0 to 50": 32, "50 to 100": 39, "100 to 150": 15, "150 to 200": 5, "200 to 250": 3, "250 to 300": 2, "over 300": 4}, "percent_of_heat_by_branch": {"1": 30, "2": 16, "3": 16, "4": 5, "5": 7, "6": 3, "7 to 54": 24}, "modes_that_carry_the_most_heat": [{"branch": 1, "at": "q = (1/9, 0, 0)", "equivalent_wavevectors": 4, "frequency_cm-1": 27, "speed_km_per_s": 3.4, "lifetime_ps": 140, "percent_of_heat": 6.2}, {"branch": 3, "at": "q = (0, 0, 1/5)", "equivalent_wavevectors": 2, "frequency_cm-1": 55, "speed_km_per_s": 7.6, "lifetime_ps": 46, "percent_of_heat": 4.4}, {"branch": 3, "at": "q = (1/9, 0, 0)", "equivalent_wavevectors": 4, "frequency_cm-1": 46, "speed_km_per_s": 5.8, "lifetime_ps": 33, "percent_of_heat": 4.2}, {"branch": 1, "at": "q = (1/9, 0, 1/5)", "equivalent_wavevectors": 8, "frequency_cm-1": 38, "speed_km_per_s": 3.4, "lifetime_ps": 50, "percent_of_heat": 3.6}, {"branch": 1, "at": "q = (0, 0, 1/5)", "equivalent_wavevectors": 2, "frequency_cm-1": 25, "speed_km_per_s": 3.3, "lifetime_ps": 150, "percent_of_heat": 2.8}, {"branch": 2, "at": "q = (0, 0, 1/5)", "equivalent_wavevectors": 2, "frequency_cm-1": 25, "speed_km_per_s": 3.3, "lifetime_ps": 150, "percent_of_heat": 2.8}, {"branch": 1, "at": "q = (2/9, 1/9, 0)", "equivalent_wavevectors": 8, "frequency_cm-1": 54, "speed_km_per_s": 5.3, "lifetime_ps": 20, "percent_of_heat": 2.8}, {"branch": 1, "at": "q = (1/9, 1/9, 1/5)", "equivalent_wavevectors": 8, "frequency_cm-1": 35, "speed_km_per_s": 2.5, "lifetime_ps": 74, "percent_of_heat": 2.7}], "heat_capacity_weighted_anharmonic_linewidth_percent_of_frequency": 2.0, "cubic_forces_at_classical_thermal_displacements_percent_of_harmonic": 14, "four_phonon_percent_of_heat_carrying_phonons_scattering": 6, "tunnelling_percent_of_conductivity": 5}, "structure": {"cell": {"a": 4.789, "c": 9.481}, "sites": [["Sc", "2a", 0, 0, 0], ["Hf", "2a", 0, 0, 0.3329], ["Ta", "2a", 0, 0, 0.6671], ["O", "4c", 0.1904, 0.1904, 0.5073], ["O", "4c", 0.1931, 0.1931, 0.8248], ["O", "4c", 0.2046, 0.2046, 0.1698]], "relaxed_in": "r²SCAN", "starting_structure": "a calculated one from the Alexandria database"}, "ground_state": {"method": "r²SCAN", "program": "dft", "energy_above_hull_meV_per_atom": 29, "magnetic_order": "none"}, "notes_on_the_results": {"notes": ["The conductivity would be 6% higher without four-phonon scattering, and 1% higher in the relaxation-time approximation.", "Our own correction for the longest sound waves, which phono3py's mesh samples poorly, gives 14% of the conductivity.", "The grains' walls are taken to scatter every phonon. The conductivity in grains includes 0.53 W/(m K) of tunnelling, which was calculated again with the walls' scattering added to the modes' widths. The values by axis within one grain include tunnelling.", "Tunnelling isn't calculated again for the mean values without four-phonon scattering and with one isotope of each element, but is held at 0.52 W/(m K).", "By the fitted force constants, the lowest optical mode at Γ is 67 cm⁻¹, moving the atoms mostly perpendicular to c, with 53% of its kinetic energy on Hf and 45% on Ta; and the lowest mode of the waves that double the cell, at Z, is 50 cm⁻¹, moving the atoms mostly perpendicular to c, with 47% of its kinetic energy on Hf and 38% on Ta. A mode can be low because its atoms are heavy, so these shares needn't show which atom is held most loosely.", "A separate calculation of its harmonic spectrum, by frozen waves, found no imaginary mode at its own wavevectors."]}, "run_times": {"this_property": ["Drawing of randomly displaced supercells: 2 s on 4 vCPUs (AMD EPYC).", "r²SCAN single point, 72 runs: from 9 s (54 atoms, 2×2×2 k-mesh) to 27 s (90 atoms, 2×2×2 k-mesh) on 16 vCPUs, summing to 20 min.", "r²SCAN single point, 10 runs: from 24 s (54 atoms, 6 k-points) to 50 s (72 atoms, 4 k-points) on 4 vCPUs (AMD EPYC), summing to 5.6 min.", "r²SCAN DFPT permittivity and Born charges with their ground state (18 atoms, 75 k-points, further k-points of its own for the field's response): 17 s on 16 vCPUs (AMD EPYC).", "phono3py and FourPhonon, phonon Boltzmann transport with three-phonon scattering and randomly sampled four-phonon processes, after a fit of force constants to given forces (18 atoms, 405 three-phonon q-points): 3.1 min on 16 vCPUs (AMD EPYC).", "Together these used 6.6 vCPU-hours."]}}